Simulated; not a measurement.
{"formula": "C14H12O3", "space_group": "P-1", "property": "refractive index and optical absorption", "method": {"name": "r²SCAN+rVV10 by independent particles, moved to HSE06's gap, without excitons, local fields, phonons or spin–orbit coupling", "program": "dft", "known_error": "In our tests on three crystals of molecules or rare-gas atoms the refractive index was 6 to 9% too high, partly because their relaxed cells are denser than the measured ones."}, "notes": ["Local fields, which are strong in a molecule or a molecular ion, would lower the index most along its bonds, and can halve the birefringence, though they hardly changed a carbonate's.", "The onsets rest on HSE06's gap, which is too narrow in such crystals, and leave out excitons, which lower a real edge and so take back much of that error, or reverse it. In our two tests, that gap lay 0.3 and 0.4 eV above the measured edge of absorption.", "The remaining notes are on the crystal's structure and ground state.", "In a crystal of molecules, the gap in r²SCAN+rVV10 was typically 35 to 45% narrower than by G₀W₀ in our tests."], "structure": {"cell": {"a": 7.164, "b": 7.399, "c": 11.843, "alpha": 95.95, "beta": 96.78, "gamma": 115.46}, "sites": [["C", "2i", 0.0288, 0.0578, 0.1756], ["C", "2i", 0.0269, 0.8008, 0.3803], ["C", "2i", 0.07, 0.6703, 0.7962], ["C", "2i", 0.0718, 0.3156, 0.5397], ["C", "2i", 0.0918, 0.8594, 0.7767], ["C", "2i", 0.0975, 0.2225, 0.7252], ["C", "2i", 0.0696, 0.4381, 0.1353], ["C", "2i", 0.1753, 0.1671, 0.1083], ["C", "2i", 0.1889, 0.3552, 0.0877], ["C", "2i", 0.2854, 0.4476, 0.5638], ["C", "2i", 0.2576, 0.9389, 0.4035], ["C", "2i", 0.3118, 0.3491, 0.7501], ["C", "2i", 0.3178, 0.093, 0.0632], ["C", "2i", 0.4067, 0.4622, 0.6683], ["H", "2i", 0.0215, 0.6952, 0.542], ["H", "2i", 0.0851, 0.5848, 0.1189], ["H", "2i", 0.1659, 0.6093, 0.7586], ["H", "2i", 0.2048, 0.9457, 0.7261], ["H", "2i", 0.297, 0.4366, 0.0335], ["H", "2i", 0.2896, 0.0941, 0.3929], ["H", "2i", 0.326, -0.0567, 0.4915], ["H", "2i", 0.3565, 0.5394, 0.5008], ["H", "2i", 0.337, 0.8879, 0.3433], ["H", "2i", 0.4001, 0.3608, 0.8336], ["H", "2i", 0.426, 0.4369, 0.3124], ["H", "2i", 0.4625, 0.8463, 0.0253], ["O", "2i", 0.0047, 0.8697, 0.189], ["O", "2i", 0.3204, 0.9322, 0.0795], ["O", "2i", 0.4485, 0.2173, 0.0045]], "relaxed_in": "r²SCAN+rVV10", "starting_structure": "a measured one from the Crystallography Open Database"}, "values": {"refractive_index_at_long_wavelengths": 1.75, "electronic_permittivity": 3.07, "refractive_index_at_589_nm": 1.8, "refractive_index_at_589_nm_by_polarisation": {"at 44° from c": 1.65, "at 32° from b": 1.81, "at 46° from c": 1.93}, "birefringence_at_long_wavelengths": 0.246, "birefringence_at_589_nm": 0.276, "abbe_number": 21, "onset_of_direct_absorption_at_1_per_μm_eV": 4.15, "onset_above_band_gap_eV": 0.11, "onset_of_direct_absorption_at_10_per_μm_eV": 4.32, "direct_absorption_at_589_nm_per_μm": 0, "efficiency_of_an_ideal_solar_cell_0.5_μm_thick_by_direct_absorption_percent": 0.0}, "ground_state": {"method": "r²SCAN+rVV10", "program": "dft", "energy_above_hull_meV_per_atom": 187, "magnetic_order": "none"}, "notes_on_the_results": {"notes": ["Every transition is moved up by 0.80 eV, which makes the least direct gap 4.04 eV, as in HSE06. That is also its band gap.", "The transition across r²SCAN+rVV10's least direct gap, at Γ, is forbidden or nearly so: its Kane energy 2|p|²/m is under 0.01 eV. The first transition at that point whose mean Kane energy is 1 eV or more lies 0.37 eV higher.", "Some polarisation reaches 1 per μm at 4.10 eV, and at 4.37 eV all of them do, a spread of 0.27 eV. The first polarisation lies at 37° from c and the last at 43° from a, 87° apart.", "Up to 11 eV, the mean ε₂, smoothed by 0.1 eV, has peaks of 2.4 at 4.4 eV, 6.1 at 5.8 eV and 1.2 at 9.2 eV.", "The remaining notes are on the crystal's structure and ground state.", "Its volume ends 7% smaller and its cell's c ends 7% shorter than in the measured structure from which it began. The calculation leaves out thermal and zero-point expansion."]}, "run_times": {"this_property": ["HSE06 single point with band energies (58 atoms, 18 k-points, bands at 6 k-points): 35 s on 32 vCPUs (Intel Xeon).", "r²SCAN+rVV10 single point with independent-particle optics (58 atoms, 40 k-points, 223 bands, k·p interpolation between the k-points): 90 s on 16 vCPUs (Intel Xeon).", "r²SCAN+rVV10 single point with independent-particle optics (58 atoms, 40 k-points, 1 k-point for the optics, 81 empty bands): 46 s on 16 vCPUs (Intel Xeon).", "Together these used 55 vCPU-minutes."]}}